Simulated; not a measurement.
{"formula": "MgAg", "space_group": "Pm-3m", "property": "relaxed structure and ground state", "method": {"name": "LAK", "program": "VASP 6.6.1", "in_general": "The crystal is relaxed with density functional theory in VASP, a plane-wave PAW code, using LAK, a meta-GGA functional, with spin. DFT starts from a learned potential's guess (PET-MAD or PET-OMat) where that lies near the starting structure, and from the starting structure too where the guess goes far. A few collinear magnetic orders are tried wherever a moment survives, and the relaxation keeps the starting symmetry unless such an order lowers it. All this is at 0 K, for perfectly ordered crystals, without zero-point energy, spin–orbit coupling, a Hubbard U or long-range dispersion forces. VASP gives the energies, forces and stresses, and our own optimiser moves the atoms and the cell, with the stress corrected for the finite cutoff."}, "structure": {"cell": {"a": 3.371}, "sites": [["Mg", "1a", 0, 0, 0], ["Ag", "1b", 0.5, 0.5, 0.5]], "relaxed_in": "LAK", "starting_structure": "a measured one from the Crystallography Open Database", "before_relaxation": {"space_group": "Pm-3m", "cell": {"a": 3.311}, "sites": [["Mg", "1a", 0, 0, 0], ["Ag", "1b", 0.5, 0.5, 0.5]]}}, "values": {"volume_Å3_per_atom": 19.15, "density_g_per_cm3": 5.73, "formation_energy_eV_per_atom": -0.093, "band_gap_eV": 0.0, "magnetic_order": "none"}, "measured": ["Measured at an unlisted temperature: a = 3.311 Å (Matsuo et al., Scripta Metallurgica, 1978; COD 1509456). The relaxed volume is 5.5% larger."], "notes_on_the_results": {"notes": ["Relaxed MgAg: space group Pm-3m, 2 atoms in the primitive cell, 19.15 Å³ per atom, 5.73 g/cm³", "Neighbours: Mg has 8 Ag at 2.92 Å and 6 Mg at 3.37 Å. Ag has 8 Mg at 2.92 Å and 6 Ag at 3.37 Å.", "Formation energy: −0.093 eV per atom, from hcp Mg (space group P6_3/mmc) and fcc Ag (space group Fm-3m).", "Magnetism: no moments. No lower state came from starting with parallel spins. The first, coarse run had moments, which died in the relaxation.", "Band gap (LAK): none, so it is a metal. The density of states at the Fermi level, averaged over about 0.1 eV, is 0.28 per eV per atom."]}, "run_times": {"this_calculation": ["The learned potential PET-MAD, first guess at the structure, which DFT may not use (2 atoms): 14 s on 4 vCPUs (Intel Xeon).", "VASP, LAK single point, 3 runs (2 atoms, light settings): from 20 s (11×11×11 k-mesh) to 34 s (11×11×11 k-mesh, spin-polarised) on 4 vCPUs (Intel Xeon), summing to 81 s.", "The learned potential PET-OMat, finite-difference Hessian to precondition DFT's relaxation, 3 runs (2 atoms): 8 to 14 s each on 4 vCPUs (Intel Xeon), summing to 32 s.", "VASP, LAK relaxation, 3 runs (2 atoms): from 85 s (2,916 k-points, 3 steps) to 2.3 min (1,372 k-points, spin-polarised, 4 steps) on 4 vCPUs (Intel Xeon), summing to 6.0 min.", "VASP, LAK single point with band energies (2 atoms, 1,024 k-points, bands at 118 k-points): 49 s on 4 vCPUs (Intel Xeon).", "Together these used 36 vCPU-minutes."]}}